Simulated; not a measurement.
{"material": "Im-3m W(110) on Fm-3m Ir₂P(110)", "family": "joints between two conductors", "design": {"substrate": "Ir2P", "film": "W", "fit": 1}, "method": "One abrupt interface between two stoichiometric slabs in vacuum, at 0 K, with the film strained to the substrate. Each crystal was relaxed beforehand in r²SCAN+rVV10 in VASP. The learned potential PET-MAD ranked its faces and endings, and with D3 chose the arrangement, and but for a ferromagnet set the film's thinning and inner displacements and each slab's far face, which DFT holds as they are. r²SCAN+rVV10 in our DFT code (PAW, 480 eV, dipole correction) relaxed up to 6 Å on each side of the interface, and the same atoms of each slab alone, for up to three pairs of endings. The values are those of the pair with the highest work of separation less what its two cuts cost in the potential.", "check_against_measurements": {"summary": "The works were compared with published values for 30 pairs. The 6 pairs of solid elements, whose values rest on estimated surface energies, were 0.27 J/m² off (root mean square), but the 24 of a metal on a carbide, nitride or boride, mostly measured as liquid drops and then raised by 28% (the median by which the solid metals' calculated surface energies exceed their liquids' measured surface tensions), were 1.3 J/m² too high on average, and their differences hardly beat predicting none (1.15 against 1.26 J/m²). The work functions of 41 faces, nearly all of elements, were 0.31 eV off, and 0.11 eV too low on average. Works between other compounds, and the distance, are unchecked. About a fifth of the library was added after this comparison: most of its magnets, ordered alloys and semimetals, every crystal of over 24 atoms, and those with Pr, Nd or a noble gas.", "properties": {"work of separation": {"bar": "missed, with an error in a change of 1.18 J/m², against a bar of 0.45 and 1.44 for predicting no change", "least_change_taken_as_resolved": "1.45 J/m²"}, "contact potential": {"bar": "missed, with an error in a change of 0.41 eV, against a bar of 0.30 and 0.82 for predicting no change", "least_change_taken_as_resolved": "0.45 eV"}}}, "warnings": ["Nothing tests whether the two crystals would react, or whether this interface could be grown. Other faces, endings or oxygen contents can give very different values."], "substrate": {"formula": "Ir2P", "space_group": "Fm-3m", "lattice_lengths_A": [5.531, 5.531, 5.531], "face": "(110)", "cells_in_the_ending": 1, "outer_planes_before_relaxing": "Ir₂P, Ir₂P at 2.0 Å", "bare_work_function_eV": 5.13}, "film": {"formula": "W", "space_group": "Im-3m", "lattice_lengths_A": [3.159, 3.159, 3.159], "face": "(110)", "cells_in_the_ending": 1, "outer_planes_before_relaxing": "W, W at 2.2 Å", "bare_work_function_eV": 4.93}, "fit": "6 cells of W(110) on 2 of Ir₂P(110), with [1-1-1] along [001], in 43.3 Å² and 72 atoms; the film is strained by +1.1% and +1.1% in the plane and −0.7% along its normal", "values": {"work_of_separation_J_per_m2": 5.3, "shortest_distance_across_A": 2.58, "contact_potential_eV": -0.2}, "standard_errors": {}, "definitions": {"work_of_separation_J_per_m2": "The energy to part the interface into two relaxed slabs, with the film still strained.", "shortest_distance_across_A": "The shortest distance between an atom of the substrate and one of the film.", "contact_potential_eV": "The film's work function less the substrate's, on the bare faces that join."}, "search": ["the learned potential PET-MAD, with D3's dispersion, relaxed 32 placings, and has a work of separation of 5.52 J/m² for this one", "Ir₂P ends, before relaxing and in one cell of its face, in Ir₂P, Ir₂P at 2.0 Å"], "other_endings": [], "bonding": "shortest distance across 2.58 Å (W–Ir, the film's atom first); contacts within 1.17 times their covalent radii and 0.7 Å of both atoms' shortest: W–Ir 27.7 per nm² at 2.58–2.89 Å, W–P 9.2 per nm² at 2.59–2.64 Å", "structure": {"cell_A": [[0.0, 5.531, 0.0], [-7.822, 0.0, 0.0], [0.0, 0.0, 36.0]], "symbols": "Ir Ir P Ir Ir P Ir Ir P Ir Ir P Ir Ir P Ir Ir P Ir Ir P Ir Ir P Ir Ir P Ir Ir P Ir Ir P Ir Ir P W W W W W W W W W W W W W W W W W W W W W W W W W W W W W W W W W W W W", "substrate_atoms": 36, "positions_from_the_learned_potential_A": [[-7.82, 4.17, 6.56], [-3.91, 1.36, 6.56], [-1.95, 2.77, 6.54], [-1.95, 1.38, 8.48], [-1.95, 4.15, 8.48], [-3.91, 0.0, 8.44], [-3.91, 4.15, 10.41], [-7.82, 1.38, 10.41], [-1.95, 2.77, 10.43], [-1.96, 1.37, 12.37], [-1.96, 4.14, 12.37], [-3.91, 5.53, 12.37], [-3.89, 4.16, 14.36], [-3.92, 1.4, 14.33], [-1.96, 2.73, 14.3], [-1.96, 1.17, 16.28], [-1.86, 3.9, 16.36], [-3.97, 0.04, 16.25], [-3.91, 4.17, 6.56], [-7.82, 1.36, 6.56], [-5.86, 2.77, 6.54], [-5.86, 1.38, 8.48], [-5.86, 4.15, 8.48], [-7.82, 0.0, 8.44], [-7.82, 4.15, 10.41], [-3.91, 1.38, 10.41], [-5.86, 2.77, 10.43], [-5.86, 1.39, 12.37], [-5.85, 4.16, 12.37], [-7.82, 0.0, 12.36], [-7.82, 4.14, 14.29], [-0.0, 1.38, 14.31], [-5.86, 2.8, 14.3], [-5.92, 1.54, 16.35], [-5.88, 4.27, 16.29], [-0.0, 5.5, 16.22], [-1.33, 0.42, 29.46], [-0.02, 1.34, 27.33], [-1.33, 0.41, 25.12], [-0.03, 1.34, 22.9], [-1.33, 0.42, 20.67], [-0.03, 1.31, 18.43], [-3.93, 1.34, 29.46], [-2.63, 2.26, 27.33], [-3.94, 1.34, 25.12], [-2.63, 2.26, 22.9], [-3.93, 1.34, 20.72], [-2.61, 2.36, 18.49], [-6.54, 2.26, 29.46], [-5.24, 3.18, 27.33], [-6.55, 2.26, 25.12], [-5.25, 3.18, 22.9], [-6.55, 2.24, 20.67], [-5.26, 3.08, 18.5], [-1.33, 3.18, 29.46], [-0.02, 4.1, 27.33], [-1.33, 3.18, 25.12], [-0.03, 4.1, 22.9], [-1.33, 3.19, 20.66], [-7.82, 4.14, 18.43], [-3.93, 4.1, 29.46], [-2.63, 5.02, 27.33], [-3.94, 4.1, 25.12], [-2.63, 5.02, 22.9], [-3.94, 4.09, 20.71], [-2.67, 5.11, 18.54], [-6.54, 5.02, 29.46], [-5.24, 0.42, 27.33], [-6.55, 5.02, 25.12], [-5.25, 0.42, 22.9], [-6.55, 5.01, 20.68], [-5.19, 0.32, 18.56]], "relaxed_positions_A": [[-7.82, 4.17, 6.56], [-3.91, 1.36, 6.56], [-1.95, 2.77, 6.54], [-1.95, 1.38, 8.48], [-1.95, 4.15, 8.48], [-3.91, 0.0, 8.44], [-3.91, 4.15, 10.41], [-7.82, 1.38, 10.41], [-1.95, 2.77, 10.43], [-1.96, 1.37, 12.37], [-1.96, 4.14, 12.38], [-3.91, 5.53, 12.39], [-3.89, 4.16, 14.4], [-3.92, 1.4, 14.37], [-1.96, 2.73, 14.3], [-1.96, 1.17, 16.33], [-1.87, 3.88, 16.4], [-3.96, 0.02, 16.31], [-3.91, 4.17, 6.56], [-7.82, 1.36, 6.56], [-5.86, 2.77, 6.54], [-5.86, 1.38, 8.48], [-5.86, 4.15, 8.48], [-7.82, 0.0, 8.44], [-7.82, 4.15, 10.41], [-3.91, 1.38, 10.41], [-5.86, 2.77, 10.43], [-5.86, 1.39, 12.38], [-5.85, 4.16, 12.38], [-7.82, -0.0, 12.39], [-7.82, 4.13, 14.33], [-0.01, 1.39, 14.34], [-5.86, 2.81, 14.31], [-5.92, 1.54, 16.37], [-5.89, 4.26, 16.34], [0.0, 5.5, 16.27], [-1.32, 0.41, 29.5], [-0.02, 1.34, 27.37], [-1.33, 0.41, 25.16], [-0.03, 1.34, 22.94], [-1.33, 0.43, 20.71], [-0.05, 1.32, 18.47], [-3.93, 1.34, 29.5], [-2.63, 2.26, 27.37], [-3.94, 1.33, 25.16], [-2.63, 2.25, 22.95], [-3.93, 1.34, 20.76], [-2.61, 2.37, 18.53], [-6.54, 2.26, 29.5], [-5.24, 3.18, 27.37], [-6.54, 2.26, 25.16], [-5.24, 3.18, 22.95], [-6.54, 2.24, 20.71], [-5.26, 3.06, 18.54], [-1.32, 3.18, 29.5], [-0.02, 4.1, 27.37], [-1.33, 3.18, 25.16], [-0.03, 4.1, 22.94], [-1.33, 3.19, 20.71], [-7.82, 4.12, 18.48], [-3.93, 4.1, 29.5], [-2.63, 5.02, 27.37], [-3.94, 4.1, 25.16], [-2.62, 5.02, 22.94], [-3.94, 4.09, 20.76], [-2.67, 5.11, 18.57], [-6.54, 5.02, 29.5], [-5.24, 0.41, 27.37], [-6.54, 5.02, 25.16], [-5.25, 0.42, 22.95], [-6.55, 5.01, 20.72], [-5.2, 0.31, 18.59]], "largest_force_eV_per_A": 0.017}, "run_times": ["structure search with the learned potential PET-MAD and D3 (72 atoms): 121 s on 16 vCPUs (AMD EPYC).", "r²SCAN+rVV10 relaxation of a slab in our DFT code, 3 runs (36 to 72 atoms): 22 to 108 s each on 16 vCPUs (AMD EPYC).", "r²SCAN+rVV10 single point of a slab in our DFT code, 3 runs (36 to 72 atoms): 26 to 138 s each on 16 vCPUs (AMD EPYC, Intel Xeon)."]}